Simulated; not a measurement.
{"property": "adsorption energy", "adsorbate": "HCOOH", "adsorbate_name": "formic acid", "adsorbate_formula": "CH2O2", "surface": "TiN(111), with a full layer of NH in the places of the next N", "series": ["Adsorption of the carboxylic acids, RCOOH, on TiN(111), with a full layer of NH in the places of the next N, changing the group R", "Adsorption of HCOOH on NHx-ended nitrides, changing the nitride", "Adsorption of HCOOH on TiN(111), changing how the surface is ended"], "definition": "The energy of the slab with one adsorbate, less those of the relaxed clean slab and the free adsorbate, so that a negative one means binding. It has no zero-point, thermal or spin–orbit term.", "method": "Plane-wave PAW DFT, with a dipole correction and Gaussian smearing of 0.2 eV, extrapolated to none. r²SCAN+rVV10 relaxed the slabs at a cutoff of 570 eV with a shifted 2×2 mesh, and their energies are single points with a shifted 3×3 mesh. rev-vdW-DF2 and vdW-DF2 each relaxed the lowest structure and its references again, with no search of its own (so a looser form may be lower in it) and with the slab scaled to its own lattice, at 510 eV (570 for vdW-DF2). The free adsorbate is in a box, at Γ with 0.01 eV of smearing. The DFT code's cutoffs are the middle of a smooth edge, and its single points have its search for lower electronic states. The slab's runs have no spin.", "slab": "The slab was cut from the bulk crystal, with 7 atomic layers, of which 4 are Ti. The lowest 3 are held at the bulk's places. A held layer of O covers its back. Its cell has 48 Ti, 48 N, 12 H and 12 O, and one adsorbate on one side, which is 1.08 per nm².", "search": "The learned potential PET-MAD with D3 and another learned potential proposed poses from 208 starts and 48 further moves. DFT took a few steps in 10 trials, and went on to relax 5. The search was for the whole molecule, and didn't look for its reactions, whose products may lie much lower. Starts were put in contact, so a barrier may lie between the gas and a structure here.", "known_errors": "This sort of face wasn't checked against measurements. On others r²SCAN+rVV10 mostly bound small adsorbates too strongly, with mean errors of 23% for atoms, radicals and CO on bare metals, 31% for other molecules there and 41% on bare conducting compounds. Against the RPA on its own structures, on Cu, Ru, Mo and TiN, r²SCAN+rVV10 bound molecules more strongly by 0.42 eV on average (44%, in 38 cases), and atoms and radicals by 0.45 eV (12%, in 17). rev-vdW-DF2 did so by 21% and 13%. In 70 random cases, two searches that were at least as thorough as this one differed by over 0.05 eV in five (by up to 1.2 eV, or about 50%), and in a sixth only one of them found a minimum with the molecule whole. So a lower structure is missed in a few per cent or more. In 25 cases, 1.3 to 2 times the area moved the energy by 0.02 eV on average (1%), and 0.19 at most. On ten metallic faces two more held layers moved CO's and O's energies by 0.06 eV on average (2%), and by 0.13 at most.", "notes": ["The full, ordered layer is an idealised ending."], "adsorption_energy_eV": {"r²SCAN+rVV10": -0.57, "rev-vdW-DF2": -0.49, "vdW-DF2": -0.38}, "agreement": "The 3 functionals agree on the sign. They span 0.19 eV, or 33% of r²SCAN+rVV10's value.", "log10_of_the_desorption_rate_per_s": {"about": "Only an estimate, which takes the binding energy for the barrier. Its prefactor of 1e16 per second is assumed, and could be off by two or three powers of ten. Each 0.1 eV of error in the energy is about another, and r²SCAN+rVV10 mostly binds too strongly, so the true rate is probably higher, and may lie outside the range. A reaction may come first.", "150 °C": {"r²SCAN+rVV10": 9, "range_over_the_functionals": [9, 11]}, "300 °C": {"r²SCAN+rVV10": 11, "range_over_the_functionals": [11, 13]}}, "in_r²SCAN+rVV10": {"geometry": {"about": "A bond here is a distance within 0.4 Å of the sum of two covalent radii, or 0.3 Å with H.", "binding": "No atom of it is within bonding distance of the surface. It donates 1 hydrogen bond and accepts 1 hydrogen bond.", "hydrogen_bonds_ang": [{"adsorbate O–H···N": 1.84}, {"surface N–H···O": 2.06}], "height_of_its_lowest_O_over_the_outermost_N_ang": 2.43, "its_most_changed_bonds_free_and_adsorbed_ang": {"O–H": [[0.97, 1.005]], "C–O": [[1.343, 1.324], [1.197, 1.209]], "C–H": [[1.098, 1.1]]}, "largest_move_in_the_slab_but_for_H_ang": {"Ti": 0.05}, "shortest_distance_to_its_periodic_images_ang": 8.17}, "parts_of_the_energy_eV": {"straining_the_slab": 0.16, "straining_the_adsorbate": 0.05, "joining_the_two_in_those_shapes": -0.78}, "rVV10's_term_within_the_whole_eV": -0.18, "bader_charges_e": {"net_on_the_adsorbate's_atoms": -0.05, "at_its_closest_bonds_before_and_after": {"adsorbate H (which had bonds to 1 O)": [0.59, 0.63], "surface N (which had bonds to 1 H and 3 Ti)": [-1.45, -1.52], "surface H (which had bonds to 1 N)": [0.35, 0.41], "adsorbate O (which had bonds to 1 C)": [-1.21, -1.23]}}, "dipole_of_the_free_adsorbate_debye": 1.55, "work_function_clean_and_covered_eV": [2.49, 2.83], "d_band_centre_of_the_clean_site_from_the_fermi_level_eV": {"Ti": 1.08}, "vibrations": {"about": "Harmonic and unscaled. The slab is fixed. Modes against the surface are rough, and those under 100 cm⁻¹ aren't listed.", "free_per_cm": [3706, 3030, 1809, 1400, 1300, 1117, 1044, 693, 631], "adsorbed_per_cm": [3024, 2981, 1748, 1425, 1367, 1201, 1056, 900, 693, 199, 184, 114], "change_of_zero_point_energy_on_adsorption_eV": 0.02}, "other_relaxed_structures": [{"binding": "No atom of it is within bonding distance of the surface. It donates 1 hydrogen bond and accepts 1 hydrogen bond.", "energy_from_the_same_zero_eV": -0.54}, {"binding": "No atom of it is within bonding distance of the surface. It accepts 1 hydrogen bond.", "energy_from_the_same_zero_eV": -0.28}], "structure": {"about": "In Å, from the slab's nearest atom, with z along the outward normal.", "cell_ang": [[10.347, 0.0, 0.0], [-5.174, 8.961, 0.0], [0.0, 0.0, 27.0]], "adsorbate": ["O -1.00 1.72 1.53", "C -0.48 0.83 2.36", "O 0.11 -0.18 2.05", "H -0.83 1.43 0.58", "H -0.66 1.14 3.40"], "nearest_atoms_of_the_slab": ["H 0.00 0.00 0.00", "N -0.26 0.46 -0.87", "H -0.26 3.52 0.11", "H -2.93 1.97 0.11", "N -2.85 1.95 -0.90", "N -0.26 3.45 -0.90", "Ti -1.98 0.45 -1.95", "Ti 0.60 1.95 -1.95", "H 2.27 -1.06 0.11", "H -0.23 -2.51 0.11", "H 2.33 1.91 0.12", "H -2.83 -1.07 0.12", "Ti -1.98 3.45 -1.97", "N -2.84 -1.05 -0.89", "N 2.33 1.94 -0.89", "N 2.32 -1.04 -0.91", "N -0.25 -2.53 -0.91", "N -1.12 1.94 -3.19", "Ti 0.61 -1.05 -2.02"]}}, "as_the_other_functionals_relaxed_it": {"rev-vdW-DF2": {"lattice_longer_by_percent": 0.1, "distance_from_its_H_to_Ti_ang": 2.96}, "vdW-DF2": {"lattice_longer_by_percent": 2.5, "distance_from_its_H_to_H_ang": 1.9}}, "orbital_levels_from_the_vacuum_eV": {"about": "An empty level within 1.2 eV of the vacuum is left out.", "r²SCAN+rVV10": {"free_adsorbate": {"highest_filled": -7.23}}}, "runs_below": "They are those on the slab with its adsorbate, and any that ran out of memory. The references' had like inputs, and are left out with their warnings. The first steps were stopped after six on purpose, which the DFT code can call a failure.", "run_times": ["relaxations with a learned potential, and not DFT (125 atoms): 13 s on one shared H100.", "search for poses with the learned potential PET-MAD-S 1.6.0 and D3 (125 atoms): 1,867 s on 16 vCPUs (AMD EPYC).", "r²SCAN+rVV10 first steps from several poses in the DFT code, 3 runs (125 atoms): 447 to 937 s each on 8 vCPUs (AMD EPYC).", "r²SCAN+rVV10 relaxation, 5 runs (125 atoms): 87 to 527 s each on 8 vCPUs (AMD EPYC).", "r²SCAN+rVV10 forces at displaced structures, for vibrations, in the DFT code (125 atoms): 1,852 s on 8 vCPUs (AMD EPYC).", "r²SCAN+rVV10 single point, 3 runs (125 atoms): 405 to 586 s each on 8 vCPUs (AMD EPYC).", "rev-vdW-DF2 relaxation (125 atoms): 137 s on 8 vCPUs (AMD EPYC).", "rev-vdW-DF2 single point (125 atoms): 142 s on 8 vCPUs (AMD EPYC).", "vdW-DF2 relaxation (125 atoms): 452 s on 8 vCPUs (AMD EPYC).", "vdW-DF2 single point (125 atoms): 134 s on 8 vCPUs (AMD EPYC)."]}